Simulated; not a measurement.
{"formula": "CuSb2F12", "space_group": "P-1", "property": "relaxed structure and formation energy", "method": {"name": "r²SCAN+rVV10", "program": "dft", "known_error": "On layered crystals in our tests, it missed measured formation enthalpies by 0.08 eV per atom and volumes by 1.9% on average; but in 131 F-rich crystals, r²SCAN+rVV10, mostly without a U, made every volume smaller than the measured one, by 6% on average. Its competing phases and elements may have used any of our builds. Put on one zero, their energies agreed within 0.13 meV per atom in nine of ten, but about one magnetic run in fifty ended in another state."}, "notes": ["A learned potential took the relaxation's first steps, and DFT finished it. No distortion of lower symmetry was looked for, except any that an order of spins or orbitals brings, so the crystal may be unstable against one.", "The values with spin–orbit coupling rest on a further run, with no atom moved and the spins started along c. All the others leave it out.", "The hull is built from a list of measured and predicted phases of these elements, in the same method. Most of those were relaxed by a learned potential and then loosely by DFT, which in a few left the potential's cell as it was.", "In our tests the cohesive energies of 22 transition metals missed by 0.4 eV per atom on average, and a compound carries its elements' errors in proportion.", "A label such as F1 counts that element's sites, in the structure's order.", "The formation energy is relative to fcc Cu, rhombohedral Sb and F₂ molecules.", "Our list of phases has no other structure of this formula, so none was compared.", "Its gap is called direct or indirect in the zone of the magnetic cell, which is twice as large as the crystal's primitive cell and folds its bands.", "Without a U, the gap in r²SCAN+rVV10 of a compound with moments on an open d shell can be several times too narrow.", "r²SCAN+rVV10 can choose the wrong magnetic order, or give one to a crystal that really has none."], "values": {"formation_energy_eV_per_atom": -2.366, "energy_above_hull_meV_per_atom": 0, "cohesive_energy_eV_per_atom": 3.72, "band_gap_eV": 1.23, "gap_is_direct": true, "least_direct_gap_eV": 1.23, "density_g_per_cm3": 4.66, "volume_Å3_per_atom": 12.72, "magnetic_order": "antiferromagnetic", "kind_of_order_is_decided_in_this_method": true, "net_moment_μB_per_formula_unit": 0.0, "formation_energy_with_spin_orbit_eV_per_atom": -2.36, "band_gap_with_spin_orbit_eV": 1.22, "dimensions_of_bonding": 2, "is_polar": false, "nearest_neighbours_Å": {"Sb–F": 1.85, "Cu–F": 1.91}, "neighbours": {"Cu": "6 F (2 at 1.91, 2 at 1.96 and 2 at 2.19 Å) [CuF₆ octahedron, uneven bonds, angles 86 to 94°]", "Sb": "6 F at 1.85 to 1.99 Å [SbF₆ octahedron, angles 83 to 97°]", "F1, F3 and F5": "1 Sb at 1.85 to 1.86 Å", "F2 and F4": "1 Cu at 1.91 to 1.96 Å and 1 Sb at 1.97 to 1.99 Å (Cu–F–Sb 136 to 138°)", "F6": "1 Sb at 1.91 Å and 1 Cu at 2.19 Å (Sb–F–Cu 145°)"}, "shortest_distances_of_other_pairs_Å": {"Cu–Sb": 3.63}, "lowest_mixture_of_other_formulas": [{"formula": "CuSbF7", "space_group": "Imma", "share_of_atoms": 0.6, "formation_energy_eV_per_atom": -2.28, "structure_is_by_analogy": true}, {"formula": "SbF5", "space_group": "I4/m", "share_of_atoms": 0.4, "formation_energy_eV_per_atom": -2.438, "structure_is_by_analogy": true}], "energy_above_that_mixture_meV_per_atom": -23}, "structure": {"cell": {"a": 4.925, "b": 5.277, "c": 8.494, "alpha": 75.34, "beta": 88.61, "gamma": 63.9}, "sites": [["Cu", "1a", 0, 0, 0], ["Sb", "2i", 0.2257, 0.5126, 0.7313], ["F", "2i", 0.1914, 0.2591, 0.2783], ["F", "2i", 0.1915, 0.2524, 0.9382], ["F", "2i", 0.1945, 0.2552, 0.6271], ["F", "2i", 0.2644, 0.7372, 0.8751], ["F", "2i", 0.2952, 0.7491, 0.5501], ["F", "2i", 0.3502, 0.7251, 0.2062]], "relaxed_in": "r²SCAN+rVV10", "before_relaxation": {"source": "a guess, made by putting other elements into another crystal's structure, and relaxing or resizing it with learned potentials", "space_group": "P-1", "cell": {"a": 5.062, "b": 5.273, "c": 8.775, "alpha": 76.68, "beta": 89.33, "gamma": 63.97}, "sites": [["Cu", "1a", 0, 0, 0], ["Sb", "2i", 0.2352, 0.5006, 0.7382], ["F", "2i", 0.1734, 0.2698, 0.281], ["F", "2i", 0.1911, 0.2472, 0.9349], ["F", "2i", 0.2164, 0.2401, 0.6323], ["F", "2i", 0.257, 0.7313, 0.8827], ["F", "2i", 0.3102, 0.7368, 0.5693], ["F", "2i", 0.3505, 0.7312, 0.1958]]}}, "notes_on_the_results": {"notes": ["The lowest orders that were compared lie within 1 meV per magnetic atom of each other, so in this method the crystal would order only below about 10 K, if at all, unless other pairs of spins couple more strongly.", "Through its 6 F, Cu shares corners with 6 Sb. Through its 6 F, Sb shares corners with 3 Cu.", "The strongest bonds, judged by their lengths, form layers, and the shortest contact between those is F–F at 2.83 Å."]}, "run_times": {"relaxation_and_ground_state": ["The learned potential PET-MAD, first guess at the structure, which DFT may not use (15 atoms): 14 s on 4 vCPUs (AMD EPYC).", "r²SCAN+rVV10 single point, 8 runs (spin-polarised): from 9 s to 15 s (both of those: 30 atoms, 16 k-points, light settings) on 16 vCPUs (AMD EPYC), summing to 87 s.", "r²SCAN+rVV10 single point, 2 runs (15 atoms, 32 k-points, light settings): 9 s and 12 s (spin-polarised) on 4 vCPUs (AMD EPYC).", "r²SCAN+rVV10 relaxation, 4 runs (spin-polarised): from 24 s (15 atoms, 224 k-points, 2 steps) to 38 s (15 atoms, 108 k-points, 10 steps) on 16 vCPUs (AMD EPYC), summing to 2.0 min.", "r²SCAN+rVV10 single point with band energies, 3 runs (30 atoms, spin-polarised): from 15 s (16 k-points, bands at 13 k-points) to 78 s (112 k-points, bands at 112 k-points) on 16 vCPUs (AMD EPYC), summing to 2.1 min.", "r²SCAN+rVV10+SOC single point with band energies (30 atoms, 16 k-points, bands at 13 k-points): 4.4 min on 16 vCPUs (AMD EPYC).", "Together these used 2.7 vCPU-hours."]}}